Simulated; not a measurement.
{"formula": "Cu2Cd", "space_group": "P6_3/mmc", "property": "electron–phonon coupling and superconductivity", "method": {"name": "Harmonic phonons and their coupling to the electrons by linear response in r²SCAN, without spin–orbit coupling, and then the isotropic Eliashberg equations, with an assumed μ* of 0.13, the conventional value (arXiv:cond-mat/9604124), which we take at the phonons' root mean square energy", "program": "dft", "known_error": "In our tests on 39 superconductors it gave 0.3 to 5.5 times the measured transition temperature, and typically 1.3 times, on 20 its λ was typically 1.5 times the value inferred from experiment, and a few metals that hardly superconduct, or don't, got transitions of up to 12 K."}, "notes": ["The mesh of phonons stands for a supercell 15 Å wide. The electrons' smearing of 0.4 eV, with which the phonons were calculated, can hide a weak charge-density wave. For the sums over the Fermi surface, the phonons and their coupling were interpolated onto a much denser mesh.", "A transition temperature of zero means that none was found down to 0.1 K."], "structure": {"cell": {"a": 4.973, "c": 8.003}, "sites": [["Cu", "2a", 0, 0, 0], ["Cu", "6h", 0.1686, 0.3372, 0.25], ["Cd", "4f", "1/3", "2/3", 0.5616]], "relaxed_in": "r²SCAN", "starting_structure": "a calculated one from the Materials Project"}, "values": {"electron_phonon_coupling_lambda": 0.29, "lambda_by_the_element_that_moves": {"Cu": 0.17, "Cd": 0.12}, "three_lowest_branches_share_of_lambda_percent": 16, "most_strongly_coupled_share_of_the_zone_that_gives_half_of_lambda_percent": 44, "superconducting_temperature_K": 0.0, "superconducting_temperature_at_other_mu_star_K": {"0.10": 0, "0.16": 0}, "superconducting_temperature_anisotropic_K": 0.0, "sommerfeld_coefficient_with_phonon_enhancement_mJ_per_K2_per_mol_of_formula_units": 3.1, "states_of_both_spins_at_fermi_level_per_eV_per_atom": 0.34, "plasma_energy_eV": 7.0, "root_mean_square_fermi_speed_1e6_m_per_s": 0.89, "coupling_weighted_logarithmic_mean_phonon_energy_meV": 12, "coupling_weighted_root_mean_square_phonon_energy_meV": 15, "lambda_times_mean_square_phonon_energy_meV2": 63, "phonon_energy_below_which_half_of_lambda_lies_meV": 12, "highest_phonon_energy_meV": 35}, "ground_state": {"method": "r²SCAN", "program": "dft", "energy_above_hull_meV_per_atom": 10, "magnetic_order": "none"}, "notes_on_the_results": {"notes": ["With an eighth of the points on the mesh for the Fermi surface, λ comes out 2% higher. The full mesh's density of states is within 3% of the converged one. The phonons' own mesh wasn't refined. At q = (0.5, 0, 0) and q = (0.5, 0, 0.5) in the reciprocal axes of the cell that is given, where a distortion would double the primitive cell, the phonons are merely interpolated, so an instability there could be missed."]}, "run_times": {"this_property": ["r²SCAN single point, 2 runs (12 atoms): 6 s (75 k-points) and 16 s (700 k-points) on 4 vCPUs.", "r²SCAN relaxation (12 atoms, 320 k-points, 4 steps): 9 s on 16 vCPUs (AMD EPYC).", "r²SCAN DFPT electron–phonon coupling with its ground state, Boltzmann resistivity and Eliashberg equations (12 atoms, 144 k-points, 18-point q-mesh, 3,888-point fine k- and q-mesh): 26 min on 60 vCPUs (Intel Xeon).", "Together these used 26 vCPU-hours."]}}